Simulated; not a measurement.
{"formula": "K2Li4UO6", "space_group": "P-3m1", "property": "refractive index and optical absorption", "method": {"name": "r²SCAN by independent particles, moved to HSE06's gap, without excitons, local fields, phonons or spin–orbit coupling", "program": "dft", "known_error": "In our tests on 54 crystals with direct gaps over 1.2 eV, it missed the refractive index measured below the gap by 3% on average, while Abbe numbers were about a quarter too high, and absorption near the edge was often only half the measured."}, "notes": ["With an empty 5f shell, the real absorption can begin far under HSE06's gap. UO₃'s begins about 1 eV under it (Wei et al., Chem. Sci. 16, 6744, 2025), and uranyl salts absorb from 2.5 eV (Skrodzki et al., Sci. Rep. 8, 11629, 2018), though our HSE06 gives UO₂F₂ a gap of 5.0 eV. If p, d or f levels of uranium form a band edge, spin–orbit coupling mixes them, which can brighten a weak or forbidden transition, though not one that parity forbids. r²SCAN misplaces the f levels of uranium, so the transitions from or to them are unreliable.", "The onsets share the error of HSE06's gap. In our three tests on gaps that end in an empty f level, HSE06 without spin–orbit coupling lay 0 to 1.1 eV above the measured optical gap.", "The remaining notes are on the crystal's structure and ground state.", "Where empty 5f levels set the gap, that in r²SCAN can be far narrower than a hybrid functional's, and we haven't tested it against measurement.", "With spin–orbit coupling a gap in r²SCAN is usually too narrow, so it needn't be nearer the real one than the gap without."], "caution": "Some of these results are doubtful; see the notes after them.", "values": {"refractive_index_at_long_wavelengths": 1.76, "electronic_permittivity": 3.11, "refractive_index_at_589_nm": 1.79, "refractive_index_at_589_nm_by_polarisation": {"across c": 1.79, "along c": 1.78}, "birefringence_at_long_wavelengths": 0.008, "birefringence_at_589_nm": 0.01, "abbe_number": 38, "onset_of_direct_absorption_at_1_per_μm_eV": 5.17, "onset_above_band_gap_eV": 1.16, "onset_of_direct_absorption_at_10_per_μm_eV": 5.34, "direct_absorption_at_589_nm_per_μm": 0, "efficiency_of_an_ideal_solar_cell_0.5_μm_thick_by_direct_absorption_percent": 0.0}, "structure": {"cell": {"a": 6.038, "c": 5.587}, "sites": [["K", "2d", "1/3", "2/3", 0.0387], ["Li", "1a", 0, 0, 0], ["Li", "3f", 0.5, 0, 0.5], ["U", "1b", 0, 0, 0.5], ["O", "6i", 0.1648, 0.8352, 0.7064]], "relaxed_in": "r²SCAN", "starting_structure": "a calculated one from the Materials Project"}, "ground_state": {"method": "r²SCAN", "program": "dft", "energy_above_hull_meV_per_atom": 155, "magnetic_order": "none"}, "notes_on_the_results": {"notes": ["Every transition is moved up by 1.70 eV, which makes the least direct gap 4.20 eV, as in HSE06. The band gap in HSE06 is 4.01 eV, and without phonons nothing is absorbed between the two.", "The transition across r²SCAN's least direct gap, at M, is forbidden or nearly so: its Kane energy 2|p|²/m is under 0.01 eV. No transition at that point up to 3.0 eV higher has a mean Kane energy of 1 eV.", "Direct absorption that is under 1 per μm, but can still matter in a thick piece, begins at the least direct gap of 4.20 eV.", "The polarisations' onsets lie close together: their spread, from where one reaches 1 per μm to where all do, is 0.05 eV.", "Up to 11 eV, the mean ε₂, smoothed, has peaks of 2.0 at 6.3 eV, 5.2 at 8.1 eV and 5.3 at 9.3 eV.", "Spin–orbit coupling, which is left out, narrows the least direct gap by 0.36 eV, and may move the onsets by as much."]}, "run_times": {"this_property": ["HSE06 single point with band energies (13 atoms, 4×4×4 k-mesh, bands at 3 k-points): 54 s on 16 vCPUs (AMD EPYC).", "r²SCAN single point with independent-particle optics, 2 runs (13 atoms, 5×5×5 k-mesh): 11 s (1 k-point for the optics, 31 empty bands) and 5.8 min (51 empty bands) on 4 vCPUs (AMD EPYC).", "Together these used 38 vCPU-minutes."]}}